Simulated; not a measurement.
{"formula": "La6Pd2Sn", "space_group": "Immm", "property": "Mössbauer parameters", "of": {"nucleus": "119Sn"}, "method": {"name": "r²SCAN", "program": "dft", "known_error": "In our tests its isomer shifts missed 27 measured ones by 0.12 mm/s on average, and its splittings were typically a quarter off, and too large for tin(II)."}, "notes": ["The parameters are for atoms at rest. Velocities are for the γ ray of 23.87 keV. The splitting has the sign of eQVzz, for the excited level's tabulated quadrupole moment Q of −132 mb (Stone, IAEA, INDC(NDS)-0833, 2021). A site's number counts its element's sites in the structure's order.", "The isomer shift is against CaSnO₃ or SnO₂, from the density at the nucleus by a straight line that is fitted to the measured shifts of 27 sites. How well it ranks similar crystals hasn't been tested.", "Spin–orbit coupling is left out, which can move the gradients at and beside Sn. In our tests it moved some heavy elements' by next to nothing, and Bi's in Bi₂Se₃ by over half.", "Where the asymmetry is near 1, the signs and Vzz's axis say little."], "structure": {"cell": {"a": 9.597, "b": 10.763, "c": 10.977}, "sites": [["La", "8l", 0, 0.2998, 0.2247], ["La", "8m", 0.1985, 0, 0.1749], ["La", "8n", 0.2906, 0.3183, 0], ["Pd", "4g", 0, 0.1406, 0], ["Pd", "4i", 0, 0, 0.3707], ["Sn", "2b", 0, 0.5, 0.5], ["Sn", "2d", 0.5, 0, 0.5]], "relaxed_in": "r²SCAN", "starting_structure": "a calculated one from the Alexandria database"}, "values": {"sites": {"Sn1": {"isomer_shift_mm_per_s": 1.84, "quadrupole_splitting_mm_per_s": 0.81, "Vzz_1e21_V_per_m2": -8.67, "asymmetry": 0.89, "Vzz_axis": "along a"}, "Sn2": {"isomer_shift_mm_per_s": 1.99, "quadrupole_splitting_mm_per_s": 0.6, "Vzz_1e21_V_per_m2": -7.28, "asymmetry": 0.11, "Vzz_axis": "along b"}}, "mean_isomer_shift_mm_per_s": 1.92}, "ground_state": {"method": "r²SCAN", "program": "dft", "energy_above_hull_meV_per_atom": 63, "magnetic_order": "none"}, "notes_on_the_results": {"notes": ["By Löwdin's projections, Sn1's valence shell holds 1.44 s and 3.15 p electrons, of which the p orbital along the axis of Vzz holds 1.08 electrons, and the two across it 1.03 each on average; Sn2's valence shell holds 1.39 s and 3.01 p electrons, of which the p orbital along the axis of Vzz holds 1.00 electrons, and the two across it 1.00 each on average. These counts move charge from anions to cations, so they compare only between sites with like neighbours, and to about 0.03 electron. In our tests an imbalance of under 0.2 electron followed the gradient poorly. In a few test crystals an s electron was worth about +3.6 mm/s of shift, and a p electron −0.4."]}, "run_times": {"this_property": ["r²SCAN single point with electric field gradients, 2 runs (18 atoms): 27 s (192 k-points) and 74 s (7×7×7 k-mesh) on 16 vCPUs (Intel Xeon).", "r²SCAN single point (18 atoms, 192 k-points): 25 s on 16 vCPUs (AMD EPYC).", "Together these used 34 vCPU-minutes."]}}